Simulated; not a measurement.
{"subject": "Diffusion of Ar along the Σ5 (310)[001] symmetric tilt boundary of Ta (bcc)", "series": ["Solutes and the host's own atoms diffusing along the Σ5 (310)[001] symmetric tilt boundary of Ta (bcc), in which the moving element changes", "Diffusion of Ar along grain boundaries of Ta (bcc), in which the boundary changes", "Diffusion of Ar along the Σ5 (310)[001] symmetric tilt boundary of metals, in which the host changes"], "method": "Plane-wave PAW r²SCAN, at a cutoff of 330 eV, with no spin–orbit coupling, zero-point energy, tunnelling or entropy. The periodic cell has 152 sites and one defect, 9.9 Å from its images. Its size is fixed, as are the atoms at its second boundary, 13.5 Å away. The perfect crystal's cell has 128 sites, and meshes that are about as dense. A learned potential proposed the defect's forms and the hops between them, some of several atoms at once, within about 4.5 Å of the boundary. An optimiser of ours then relaxed on r²SCAN's forces the forms that might be lowest, and the forms and saddles of the lowest routes, aiming at 0.03 eV/Å, on 4 k-points and with a Gaussian smearing of 0.25 eV. Those runs had no spin. Hops in which atoms pass from site to site in a ring round the cell were left out. Each relaxed hop was traced from end to end, in steps that move no atom by more than about 1 Å, so a short one may have no points but its ends and its top. No frequencies were calculated. Each energy is a single point on 21 k-points, with a search for lower electronic states, extrapolated from a smearing of 0.15 eV. There the program solves a few k-points and interpolates to the rest, and the search's trials take a coarser mesh. The other methods are such single points on r²SCAN's deciding structures, on 21 k-points, scaled to their own volume of Ta: PBEsol (330 eV, lengths × 0.9924) and RPBE (330 eV, lengths × 1.0104). Lengths, charges and moments are r²SCAN's. A route is a chain of hops that carries Ar on without end, at least partly along the named direction, and its migration barrier is its highest point over that defect's lowest form. A guest and its vacancy or extra atom travel together, within about half the cell's width, so routes on which they part are left out. Each activation energy counts from the lowest state in its own cell, so where the boundary binds the mover it can have a higher one than the crystal and still carry more. An activation energy adds the cost of forming that defect from the lowest state of Ar in the same cell, with the host's atoms taken from or given to the perfect crystal.", "known_errors": "In random cases without a gap, a second search, twice as hard and on another potential, changed the easiest direction's value by 0.03 eV on average (2% of the mean value), and by over 0.1 eV in 4 of 32, and the other direction's by 0.02 eV on average (1% of the mean value), and by over 0.1 eV in 3 of 32. In tests, mostly of metals' grain boundaries, a new search in a cell of about twice the area changed the easiest direction's value by 0.15 eV on average (8% of the mean value), and by over 0.1 eV in 7 of 12, and the other direction's by 0.13 eV on average (6% of the mean value), and by over 0.1 eV in 3 of 11. One ordered boundary or interface at 0 K isn't a real one, which is more disordered and has many routes.", "lab_check": "This sort missed its lab check, of activation energies in metals. Differences between guests in one metal were off by 0.41 eV, or 148% of their measured size. Differences between metals' self-diffusion were off by 0.50 eV, or 54% of their measured size. Most guests' measurements are of the triple product, which includes segregation, and were compared with the route's top over the guest in the perfect crystal. The median of three of our higher-energy boundaries stood for a polycrystal. Each was taken in its easiest direction, though a real polycrystal needs the harder ones too.", "clean_boundary": {"method": "r²SCAN", "crystal": "bcc", "sigma": 5, "disorientation_deg": 36.87, "energy_J_m2": 1.425, "excess_volume_A": 0.3, "work_of_separation_J_m2": 4.27, "roomiest_hole_radius_A": 2.14, "roomiest_hole_radius_in_the_bulk_A": 1.85, "repeat_in_coincidence_cells": 3, "found_by": "A search of 6,943 trials on interatomic potentials, ranked by the learned PET-MAD, varied the grains' slide, the boundary's number of atoms and its repeat, at the crystal's composition. r²SCAN relaxed the lowest candidates, and this is the lowest of those that ended soundly, or the simplest that ties with it. Another form lies within 3% of its energy.", "parted_faces": "That work of separation is to the faces that its cut leaves. "}, "in_the_perfect_crystal": [{"defect": "Ar on a site", "searched": {"PET-MAD": {"starts": 5, "forms": 1}, "r²SCAN": {"forms": 1}}, "forms": [{"form": "A", "Ar": {"neighbours_A": {"Ta": [2.64, 2.65, 2.65, 2.65, 2.75]}, "next_atom_beyond_those_A": 3.28, "Voronoi_volume_A3": 18.8, "from_the_nearest_Ta_site_A": 0.66, "Bader_charge_e": -0.36}, "over_the_lowest_form_eV": {"r²SCAN": 0.0}}], "lowest_form_over_the_lowest_state_of_Ar_here_eV": {"r²SCAN": 0.0, "PBEsol": 0.0, "RPBE": 0.0}}, {"defect": "Ar in place of Ta, with one Ta vacancy", "searched": {"PET-MAD": {"starts": 27, "forms": 9, "paths": 73}, "r²SCAN": {"forms": 3, "paths": 2, "further_tops_looked_at": 1}}, "forms": [{"form": "A", "Ar": {"neighbours_A": {"Ta": [2.84, 2.84, 2.85, 2.85, 2.86, 2.86]}, "next_atom_beyond_those_A": 3.55, "Voronoi_volume_A3": 22.9, "from_the_nearest_Ta_site_A": 1.41, "Bader_charge_e": -0.26}, "emptiest_Ta_site_before_it_was_emptied": {"neighbours_A": {"Ta": [2.86, 2.86, 2.86, 2.86, 2.86, 2.86, 2.86, 2.86, 3.3, 3.3, 3.3, 3.3, 3.3, 3.3]}, "next_atom_beyond_those_A": 4.67, "Voronoi_volume_A3": 18.0}, "nearest_atom_to_that_site_now_A": 1.46, "Ar_to_that_A": 1.46, "over_the_lowest_form_eV": {"r²SCAN": 0.0}}, {"form": "B", "Ar": {"neighbours_A": {"Ta": [2.64, 2.64, 2.64, 2.71, 2.91]}, "next_atom_beyond_those_A": 3.29, "Voronoi_volume_A3": 19.3, "from_the_nearest_Ta_site_A": 0.67, "Bader_charge_e": -0.33}, "emptiest_Ta_site_before_it_was_emptied": {"neighbours_A": {"Ta": [2.86, 2.86, 2.86, 2.86, 2.86, 2.86, 2.86, 2.86, 3.3, 3.3, 3.3, 3.3, 3.3, 3.3]}, "next_atom_beyond_those_A": 4.67, "Voronoi_volume_A3": 18.0}, "nearest_atom_to_that_site_now_A": 2.43, "Ar_to_that_A": 4.73, "over_the_lowest_form_eV": {"r²SCAN": 1.69}}], "lowest_form_over_the_lowest_state_of_Ar_here_eV": {"r²SCAN": 1.36, "PBEsol": 1.48, "RPBE": 1.17}, "main_hops": [{"hop": 1, "between_forms": ["B", "one that isn't listed"], "atoms_that_move_A": [["Ar", 0.95]], "Ar_at_the_top": {"neighbours_A": {"Ta": [2.6, 2.75, 2.92, 2.99, 2.99, 3.0, 3.0, 3.07, 3.28, 3.28]}, "next_atom_beyond_those_A": 3.42, "Voronoi_volume_A3": 19.4, "Bader_charge_e": -0.31}, "top_over_the_lowest_form_eV": {"r²SCAN": 1.79}}, {"hop": 2, "between_forms": ["A", "B"], "atoms_that_move_A": [["Ta", 2.38], ["Ar", 1.16]], "Ar_at_the_top": {"neighbours_A": {"Ta": [2.64, 2.65, 2.66, 2.78]}, "next_atom_beyond_those_A": 3.18, "Voronoi_volume_A3": 20.3, "Bader_charge_e": -0.31}, "top_over_its_two_ends_eV": {"r²SCAN": [1.81, 0.12]}, "top_over_the_lowest_form_eV": {"r²SCAN": 1.81}}], "lowest_route_in_any_direction": {"hops_in_a_repeat": 8, "repeat_A": 3.3, "highest_hop": 2, "migration_barrier_eV": {"r²SCAN": 1.81, "PBEsol": 1.7, "RPBE": 1.69}}}, {"defect": "Ar as an interstitial, or on a site beside an interstitial Ta atom", "searched": {"PET-MAD": {"starts": 42, "forms": 2, "paths": 92}, "r²SCAN": {"forms": 1, "paths": 1, "further_tops_looked_at": 4}}, "forms": [{"form": "A", "Ar": {"neighbours_A": {"Ta": [2.25, 2.25, 2.48, 2.48, 2.48, 2.48]}, "next_atom_beyond_those_A": 3.72, "Voronoi_volume_A3": 13.7, "from_the_nearest_Ta_site_A": 1.65, "Bader_charge_e": -0.74}, "over_the_lowest_form_eV": {"r²SCAN": 0.0}}], "lowest_form_over_the_lowest_state_of_Ar_here_eV": {"r²SCAN": 1.23, "PBEsol": 1.33, "RPBE": 1.59}, "main_hops": [{"hop": 1, "between_forms": ["A", "A"], "atoms_that_move_A": [["Ar", 1.65]], "Ar_at_the_top": {"neighbours_A": {"Ta": [2.31, 2.31, 2.31, 2.32]}, "next_atom_beyond_those_A": 3.03, "Voronoi_volume_A3": 14.8, "Bader_charge_e": -0.62}, "top_over_its_two_ends_eV": {"r²SCAN": [0.7, 0.7]}, "top_over_the_lowest_form_eV": {"r²SCAN": 0.7}}], "lowest_route_in_any_direction": {"hops_in_a_repeat": 2, "repeat_A": 3.3, "highest_hop": 1, "migration_barrier_eV": {"r²SCAN": 0.7, "PBEsol": 0.69, "RPBE": 0.53}}}], "at_the_boundary": [{"defect": "Ar on a site", "searched": {"PET-MAD": {"starts": 29, "forms": 13}, "r²SCAN": {"forms": 1}}, "forms": [{"form": "A", "Ar": {"height_A": 0.69, "neighbours_A": {"Ta": [2.64, 2.71, 2.8, 2.82, 2.83]}, "next_atom_beyond_those_A": 3.26, "Voronoi_volume_A3": 20.8, "from_the_nearest_Ta_site_A": 0.51, "Bader_charge_e": -0.3}, "over_the_lowest_form_eV": {"r²SCAN": 0.0}}], "lowest_form_over_the_lowest_state_of_Ar_here_eV": {"r²SCAN": 0.0, "PBEsol": 0.0, "RPBE": 0.0}}, {"defect": "Ar in place of Ta, with one Ta vacancy", "searched": {"PET-MAD": {"starts": 292, "forms": 183, "paths": 132}, "r²SCAN": {"forms": 5, "paths": 4, "further_tops_looked_at": 3}}, "forms": [{"form": "A", "Ar": {"height_A": 0.45, "neighbours_A": {"Ta": [2.63, 2.74, 3.02, 3.04, 3.16, 3.23, 3.33]}, "next_atom_beyond_those_A": 3.39, "Voronoi_volume_A3": 23.6, "from_the_nearest_Ta_site_A": 0.69, "Bader_charge_e": -0.24}, "emptiest_Ta_site_before_it_was_emptied": {"height_A": 0.76, "neighbours_A": {"Ta": [2.64, 2.79, 2.85, 2.85, 2.86, 2.9, 2.95, 2.98, 3.14, 3.14, 3.23, 3.24]}, "next_atom_beyond_those_A": 4.01, "Voronoi_volume_A3": 18.0}, "nearest_atom_to_that_site_now_A": 2.24, "Ar_to_that_A": 2.24, "over_the_lowest_form_eV": {"r²SCAN": 0.0}}, {"form": "B", "Ar": {"height_A": 0.63, "neighbours_A": {"Ta": [2.49, 2.49, 2.65, 2.72, 2.99]}, "next_atom_beyond_those_A": 3.49, "Voronoi_volume_A3": 21.4, "from_the_nearest_Ta_site_A": 1.36, "Bader_charge_e": -0.33}, "emptiest_Ta_site_before_it_was_emptied": {"height_A": 0.76, "neighbours_A": {"Ta": [2.64, 2.79, 2.85, 2.85, 2.86, 2.9, 2.95, 2.98, 3.14, 3.14, 3.23, 3.24]}, "next_atom_beyond_those_A": 4.01, "Voronoi_volume_A3": 18.0}, "nearest_atom_to_that_site_now_A": 1.97, "Ar_to_that_A": 1.97, "over_the_lowest_form_eV": {"r²SCAN": 0.37}}], "lowest_form_over_the_lowest_state_of_Ar_here_eV": {"r²SCAN": 0.83, "PBEsol": 0.85, "RPBE": 0.68}, "main_hops": [{"hop": 1, "between_forms": ["A", "B"], "atoms_that_move_A": [["Ta", 3.06], ["Ar", 2.12], ["Ta", 0.81]], "Ar_at_the_top": {"height_A": 0.84, "neighbours_A": {"Ta": [2.51, 2.52, 2.52, 2.62]}, "next_atom_beyond_those_A": 3.13, "Voronoi_volume_A3": 19.0, "Bader_charge_e": -0.4}, "top_over_its_two_ends_eV": {"r²SCAN": [1.87, 1.5]}, "top_over_the_lowest_form_eV": {"r²SCAN": 1.87}}], "lowest_route_along_[001]": {"hops_in_a_repeat": 8, "repeat_A": {"[001]": 1.65, "[1-30]": 5.23}, "highest_hop": 1, "migration_barrier_eV": {"r²SCAN": 1.87, "PBEsol": 1.58, "RPBE": 1.89}}, "lowest_route_along_[1-30]": {"hops_in_a_repeat": 8, "repeat_A": {"[001]": 1.65, "[1-30]": 5.23}, "highest_hop": 1, "migration_barrier_eV": {"r²SCAN": 1.87, "PBEsol": 1.58, "RPBE": 1.89}}}, {"defect": "Ar as an interstitial, or on a site beside an interstitial Ta atom", "searched": {"PET-MAD": {"starts": 253, "forms": 64, "paths": 269}, "r²SCAN": {"forms": 5, "paths": 5, "further_tops_looked_at": 12}}, "forms": [{"form": "A", "Ar": {"height_A": 2.12, "neighbours_A": {"Ta": [2.49, 2.54, 2.58, 2.59, 2.59]}, "next_atom_beyond_those_A": 2.96, "Voronoi_volume_A3": 18.0, "from_the_nearest_Ta_site_A": 1.48, "Bader_charge_e": -0.42}, "host_atoms_well_off_their_sites": 1, "over_the_lowest_form_eV": {"r²SCAN": 0.0}}, {"form": "B", "Ar": {"height_A": 0.07, "neighbours_A": {"Ta": [2.43, 2.44, 2.52, 2.52, 2.7, 2.92]}, "next_atom_beyond_those_A": 3.07, "Voronoi_volume_A3": 16.5, "from_the_nearest_Ta_site_A": 1.63, "Bader_charge_e": -0.51}, "over_the_lowest_form_eV": {"r²SCAN": 0.09}}, {"form": "C", "Ar": {"height_A": 0.35, "neighbours_A": {"Ta": [2.36, 2.37, 2.4, 2.48, 2.89]}, "next_atom_beyond_those_A": 3.42, "Voronoi_volume_A3": 17.4, "from_the_nearest_Ta_site_A": 1.84, "Bader_charge_e": -0.48}, "over_the_lowest_form_eV": {"r²SCAN": 0.33}}, {"form": "D", "Ar": {"height_A": 1.33, "neighbours_A": {"Ta": [2.49, 2.5, 2.56, 2.64, 2.74]}, "next_atom_beyond_those_A": 3.02, "Voronoi_volume_A3": 17.4, "from_the_nearest_Ta_site_A": 1.48, "Bader_charge_e": -0.45}, "host_atoms_well_off_their_sites": 1, "over_the_lowest_form_eV": {"r²SCAN": 0.48}}], "lowest_form_over_the_lowest_state_of_Ar_here_eV": {"r²SCAN": 0.81, "PBEsol": 0.85, "RPBE": 0.92}, "main_hops": [{"hop": 1, "between_forms": ["B", "D"], "atoms_that_move_A": [["Ar", 1.58], ["Ta", 1.09]], "Ar_at_the_top": {"height_A": 1.33, "neighbours_A": {"Ta": [2.49, 2.5, 2.56, 2.64, 2.74]}, "next_atom_beyond_those_A": 3.02, "Voronoi_volume_A3": 17.4, "Bader_charge_e": -0.45}, "top": "Its higher end, as no barrier was found between the two.", "top_over_its_two_ends_eV": {"r²SCAN": [0.39, 0.0]}, "top_over_the_lowest_form_eV": {"r²SCAN": 0.48}}, {"hop": 2, "between_forms": ["D", "C"], "atoms_that_move_A": [["Ar", 1.4], ["Ta", 0.94]], "Ar_at_the_top": {"height_A": 0.9, "neighbours_A": {"Ta": [2.4, 2.42, 2.49, 2.58]}, "next_atom_beyond_those_A": 2.84, "Voronoi_volume_A3": 16.4, "Bader_charge_e": -0.51}, "top_over_its_two_ends_eV": {"r²SCAN": [0.09, 0.24]}, "top_over_the_lowest_form_eV": {"r²SCAN": 0.57}}], "lowest_route_along_[001]": {"hops_in_a_repeat": 6, "repeat_A": {"[001]": 1.65, "[1-30]": 5.23}, "highest_hop": 2, "migration_barrier_eV": {"r²SCAN": 0.57, "PBEsol": 0.44, "RPBE": 0.57}}, "lowest_route_along_[1-30]": {"hops_in_a_repeat": 6, "repeat_A": {"[001]": 1.65, "[1-30]": 5.23}, "highest_hop": 2, "migration_barrier_eV": {"r²SCAN": 0.57, "PBEsol": 0.44, "RPBE": 0.57}}}], "result": {"in the perfect crystal": {"carried_in_r²SCAN_by": "Ar as an interstitial, or on a site beside an interstitial Ta atom", "activation_energy_eV": {"r²SCAN": 1.94, "PBEsol": 2.02, "RPBE": 2.13}}, "along [001]": {"carried_in_r²SCAN_by": "Ar as an interstitial, or on a site beside an interstitial Ta atom", "activation_energy_eV": {"r²SCAN": 1.38, "PBEsol": 1.29, "RPBE": 1.49}}, "along [1-30]": {"carried_in_r²SCAN_by": "Ar as an interstitial, or on a site beside an interstitial Ta atom", "activation_energy_eV": {"r²SCAN": 1.38, "PBEsol": 1.29, "RPBE": 1.49}}, "segregation_energy_eV_negative_if_bound": {"r²SCAN": -1.65, "PBEsol": -1.59, "RPBE": -1.6}, "easiest_top_over_the_lowest_state_in_the_perfect_crystal_eV": {"r²SCAN": -0.27, "PBEsol": -0.3, "RPBE": -0.11}, "easiest_direction_less_the_perfect_crystal_eV": {"r²SCAN": -0.55, "PBEsol": -0.73, "RPBE": -0.63}, "agreement": "The methods agree on the sign. In r²SCAN, PBEsol and RPBE the activation energy is lower along the boundary. They span 0.18 eV, or 25% of the largest.", "with_the_segregation_energy_counted": {"about": "That difference plus the segregation energy is the change in the activation energy of the flux of Ar, while it's dilute and in equilibrium with the perfect crystal. A strongly bound one soon fills its sites, and then gains less.", "easiest_direction_less_the_perfect_crystal_eV": {"r²SCAN": -2.21, "PBEsol": -2.32, "RPBE": -2.24}, "agreement": "The methods agree on the sign. In r²SCAN, PBEsol and RPBE that flux has a lower activation energy along the boundary. They span 0.11 eV, or 5% of the largest."}, "log10_rates": {"about": "The common logarithm of (kT/h) exp(−E/kT), per second, with that activation energy as E. The prefactor is assumed, and entropies and correlation are left out, so it may be off by a few powers of ten.", "at_100_C": {"easiest direction": {"r²SCAN": -5.7, "PBEsol": -4.5, "RPBE": -7.2, "spread": 2.7}, "perfect crystal": {"r²SCAN": -13.3, "PBEsol": -14.4, "RPBE": -15.9, "spread": 2.6}}, "at_400_C": {"easiest direction": {"r²SCAN": 2.8, "PBEsol": 3.5, "RPBE": 2.0, "spread": 1.5}, "perfect crystal": {"r²SCAN": -1.4, "PBEsol": -2.0, "RPBE": -2.8, "spread": 1.4}}}}, "structures": {"of": "Ar as an interstitial, or on a site beside an interstitial Ta atom, at the boundary, relaxed in r²SCAN", "cell_A": [[9.9145, 0.0, 0.0], [-3.3048, 10.4508, 0.0], [0.0, 0.0, 27.0863]], "boundary_at_z_A": 13.54, "symbols": "Ta Ta Ta Ta Ta Ta Ta Ta Ta Ta Ta Ta Ta Ta Ta Ta Ta Ta Ta Ta Ta Ta Ta Ta Ta Ta Ta Ta Ta Ta Ta Ta Ta Ta Ta Ta Ta Ta Ta Ta Ta Ta Ta Ta Ta Ta Ta Ta Ta Ta Ta Ta Ta Ta Ta Ta Ta Ta Ta Ta Ta Ta Ta Ta Ta Ta Ta Ta Ta Ta Ta Ta Ta Ta Ta Ta Ta Ta Ta Ta Ta Ta Ta Ta Ta Ta Ta Ta Ta Ta Ta Ta Ta Ta Ta Ta Ta Ta Ta Ta Ta Ta Ta Ta Ta Ta Ta Ta Ta Ta Ta Ta Ta Ta Ta Ta Ta Ta Ta Ta Ta Ta Ta Ta Ta Ta Ta Ta Ta Ta Ta Ta Ta Ta Ta Ta Ta Ta Ta Ta Ta Ta Ta Ta Ta Ta Ta Ta Ta Ta Ta Ta Ar", "lowest_form_A": [[3.7, 8.57, 0.0], [7.23, 5.45, 0.76], [2.65, 3.88, 0.76], [0.13, 5.2, 1.03], [0.39, 2.35, 1.96], [2.46, 6.86, 2.0], [3.29, 4.25, 25.09], [-0.44, 4.96, 25.13], [0.96, 2.58, 26.05], [1.83, 6.49, 26.32], [6.4, 8.06, 26.33], [4.52, 5.96, 27.08], [2.05, 13.8, 0.0], [5.58, 10.67, 0.76], [1.0, 9.1, 0.76], [-1.52, 10.42, 1.03], [-1.26, 7.58, 1.96], [0.81, 12.08, 2.0], [1.63, 9.47, 25.09], [-2.09, 10.19, 25.13], [-0.7, 7.81, 26.05], [0.17, 11.71, 26.32], [4.75, 13.28, 26.33], [2.87, 11.18, 27.08], [5.46, 7.64, 2.04], [5.12, 4.55, 2.74], [-1.29, 4.46, 3.16], [2.09, 4.34, 3.3], [6.98, 6.53, 4.08], [0.4, 6.54, 4.1], [3.78, 6.56, 4.27], [5.35, 8.68, 5.11], [3.76, 3.36, 5.21], [0.37, 3.36, 5.22], [0.39, 0.29, 6.23], [5.36, 5.52, 6.21], [2.01, 5.48, 6.23], [3.73, 7.65, 7.25], [2.04, 2.36, 7.29], [6.98, 7.61, 7.27], [7.0, 4.53, 8.24], [3.64, 4.53, 8.28], [0.4, 4.44, 8.32], [1.94, 6.57, 9.18], [5.31, 6.59, 9.39], [0.39, 1.32, 9.41], [5.28, 3.48, 10.19], [6.95, 8.67, 10.37], [2.21, 3.42, 10.59], [0.23, 5.46, 11.43], [3.16, 6.28, 11.49], [7.05, 5.58, 11.42], [5.55, 7.82, 12.52], [4.78, 4.3, 12.68], [0.34, 2.47, 12.53], [2.04, 4.52, 13.44], [3.08, 1.94, 13.31], [-0.64, 4.88, 14.3], [3.82, 6.64, 14.4], [6.47, 5.6, 14.4], [6.48, 7.99, 15.57], [3.96, 3.75, 15.35], [1.27, 2.73, 15.5], [1.44, 5.77, 16.3], [7.96, 5.9, 16.77], [4.62, 6.05, 16.9], [-0.34, 3.79, 17.6], [6.23, 3.94, 17.93], [2.88, 3.82, 17.8], [1.28, 1.75, 18.68], [2.82, 6.99, 18.78], [6.27, 7.02, 18.85], [6.22, 10.12, 19.8], [1.25, 4.88, 19.77], [4.57, 4.95, 19.87], [2.88, 2.81, 20.82], [4.57, 8.06, 20.88], [-0.38, 2.83, 20.86], [-0.42, 5.92, 21.87], [2.95, 5.92, 21.88], [6.2, 6.02, 22.0], [4.63, 3.9, 22.82], [1.25, 3.87, 22.96], [6.18, 9.1, 23.01], [1.29, 6.92, 23.79], [-0.45, 1.82, 23.93], [4.32, 7.14, 24.34], [6.3, 5.01, 25.04], [3.82, 12.87, 2.04], [3.47, 9.78, 2.74], [-2.94, 9.69, 3.16], [0.44, 9.57, 3.3], [5.33, 11.75, 4.09], [-1.25, 11.76, 4.12], [2.13, 11.78, 4.27], [3.68, 13.9, 5.11], [2.11, 8.61, 5.21], [-1.29, 8.6, 5.22], [-1.27, 5.52, 6.2], [3.7, 10.75, 6.21], [0.36, 10.7, 6.24], [2.05, 12.85, 7.26], [0.36, 7.6, 7.26], [5.34, 12.83, 7.26], [5.36, 9.73, 8.26], [1.97, 9.75, 8.31], [-1.27, 9.67, 8.38], [0.3, 11.76, 9.31], [3.73, 11.81, 9.37], [-1.27, 6.61, 9.36], [3.67, 8.81, 10.22], [5.4, 13.88, 10.26], [0.59, 8.5, 10.77], [-1.39, 10.67, 11.45], [1.9, 11.16, 11.39], [5.15, 10.82, 11.88], [3.94, 13.4, 12.4], [2.94, 8.92, 12.78], [-1.57, 7.68, 12.78], [0.31, 9.72, 13.49], [1.06, 7.04, 13.55], [-2.41, 10.42, 14.18], [2.47, 11.44, 14.06], [4.69, 9.77, 14.76], [5.29, 12.51, 14.72], [2.19, 8.72, 15.57], [-0.58, 8.03, 15.62], [-0.1, 11.12, 16.18], [6.27, 11.05, 16.77], [2.98, 11.11, 16.9], [-1.94, 9.11, 17.76], [4.51, 8.96, 17.7], [1.16, 9.14, 17.92], [-0.37, 6.94, 18.71], [1.23, 12.23, 18.77], [4.63, 12.23, 18.84], [4.61, 15.37, 19.83], [-0.4, 10.16, 19.85], [2.95, 10.18, 19.86], [1.23, 8.03, 20.84], [2.92, 13.29, 20.88], [-2.05, 8.07, 20.89], [-2.08, 11.16, 21.87], [1.31, 11.16, 21.9], [4.57, 11.23, 21.98], [2.98, 9.12, 22.82], [-0.4, 9.11, 22.99], [4.53, 14.33, 23.01], [-0.37, 12.15, 23.79], [-2.11, 7.05, 23.93], [2.66, 12.37, 24.34], [4.64, 10.24, 25.04], [6.4, 2.93, 15.66]], "top_of_the_easiest_route_A": [[3.7, 8.57, 0.0], [7.23, 5.45, 0.76], [2.65, 3.88, 0.76], [0.13, 5.2, 1.03], [0.39, 2.35, 1.96], [2.46, 6.86, 2.0], [3.29, 4.25, 25.09], [-0.44, 4.96, 25.13], [0.96, 2.58, 26.05], [1.83, 6.49, 26.32], [6.4, 8.06, 26.33], [4.52, 5.96, 27.08], [2.05, 13.8, 0.0], [5.58, 10.67, 0.76], [1.0, 9.1, 0.76], [-1.52, 10.42, 1.03], [-1.26, 7.58, 1.96], [0.81, 12.08, 2.0], [1.63, 9.47, 25.09], [-2.09, 10.19, 25.13], [-0.7, 7.81, 26.05], [0.17, 11.71, 26.32], [4.75, 13.28, 26.33], [2.87, 11.18, 27.08], [5.46, 7.64, 2.04], [5.12, 4.54, 2.74], [-1.29, 4.45, 3.16], [2.09, 4.33, 3.3], [6.98, 6.51, 4.08], [0.39, 6.51, 4.12], [3.77, 6.54, 4.26], [5.34, 8.66, 5.1], [3.74, 3.35, 5.21], [0.35, 3.35, 5.24], [0.38, 0.27, 6.21], [5.35, 5.49, 6.19], [2.0, 5.44, 6.25], [3.68, 7.62, 7.23], [2.0, 2.34, 7.28], [7.01, 7.59, 7.24], [6.98, 4.48, 8.29], [3.61, 4.48, 8.28], [0.35, 4.4, 8.42], [1.98, 6.53, 9.27], [5.27, 6.6, 9.23], [0.41, 1.31, 9.4], [5.22, 3.46, 10.22], [7.04, 8.56, 10.3], [2.29, 3.18, 10.86], [0.55, 5.35, 11.39], [3.47, 6.0, 11.47], [5.68, 8.14, 12.6], [4.74, 3.73, 12.88], [0.14, 2.32, 12.88], [2.13, 4.43, 13.62], [2.84, 1.78, 13.6], [-0.35, 4.96, 14.72], [4.08, 6.49, 14.21], [6.4, 5.09, 14.73], [6.25, 8.04, 15.54], [4.18, 3.47, 15.64], [1.22, 2.76, 15.73], [1.6, 5.92, 16.4], [7.92, 5.98, 16.77], [4.54, 6.1, 16.85], [-0.35, 3.9, 17.71], [6.23, 3.9, 17.71], [2.88, 3.87, 17.9], [1.26, 1.75, 18.71], [2.88, 7.08, 18.82], [6.26, 7.07, 18.81], [6.22, 10.16, 19.8], [1.26, 4.93, 19.83], [4.61, 4.97, 19.85], [2.89, 2.82, 20.85], [4.58, 8.09, 20.87], [-0.39, 2.85, 20.87], [-0.42, 5.95, 21.87], [2.97, 5.94, 21.88], [6.21, 6.03, 21.97], [4.64, 3.91, 22.83], [1.25, 3.89, 22.98], [6.18, 9.12, 23.0], [1.29, 6.93, 23.79], [-0.44, 1.83, 23.92], [4.31, 7.15, 24.35], [6.3, 5.02, 25.04], [3.81, 12.86, 2.05], [3.47, 9.77, 2.74], [-2.95, 9.68, 3.16], [0.44, 9.56, 3.3], [5.32, 11.74, 4.09], [-1.26, 11.74, 4.11], [2.12, 11.77, 4.27], [3.7, 13.88, 5.12], [2.09, 8.57, 5.2], [-1.28, 8.57, 5.21], [-1.27, 5.48, 6.23], [3.7, 10.73, 6.22], [0.35, 10.68, 6.24], [2.06, 12.84, 7.24], [0.37, 7.55, 7.29], [5.32, 12.8, 7.31], [5.36, 9.73, 8.26], [1.96, 9.71, 8.3], [-1.27, 9.61, 8.36], [0.26, 11.73, 9.22], [3.63, 11.75, 9.39], [-1.26, 6.5, 9.37], [3.62, 8.72, 10.19], [5.3, 13.77, 10.36], [0.52, 8.52, 10.7], [-1.44, 10.58, 11.52], [1.5, 11.35, 11.51], [5.4, 10.68, 11.48], [3.83, 12.74, 12.44], [3.08, 9.24, 12.71], [-1.46, 7.66, 12.8], [0.4, 9.63, 13.54], [1.34, 7.07, 13.54], [-2.27, 10.13, 14.36], [2.22, 11.65, 14.34], [4.82, 10.46, 14.53], [4.58, 13.27, 15.55], [2.56, 8.78, 15.51], [-0.43, 8.0, 15.64], [-0.13, 11.03, 16.33], [6.23, 11.19, 16.73], [2.9, 11.3, 16.87], [-2.02, 9.13, 17.67], [4.59, 9.12, 17.68], [1.23, 9.09, 17.84], [-0.37, 7.0, 18.73], [1.22, 12.28, 18.8], [4.6, 12.29, 18.81], [4.58, 15.39, 19.83], [-0.4, 10.15, 19.8], [2.95, 10.19, 19.83], [1.23, 8.05, 20.84], [2.93, 13.31, 20.88], [-2.04, 8.09, 20.87], [-2.07, 11.17, 21.86], [1.32, 11.17, 21.88], [4.56, 11.25, 21.96], [2.99, 9.14, 22.82], [-0.4, 9.12, 22.98], [4.53, 14.34, 23.0], [-0.36, 12.16, 23.79], [-2.1, 7.06, 23.92], [2.66, 12.37, 24.35], [4.65, 10.24, 25.04], [6.33, 5.65, 11.46], [8.33, 5.09, 12.64]]}, "run_times": ["search for forms and paths on the learned potential PET-MAD, 27 runs (127 to 153 atoms): 1 to 1,796 s each on 8 vCPUs (AMD EPYC 9755).", "search for forms and paths on the learned potential PET-MAD, 2 runs (151 to 153 atoms): 2,188 to 3,361 s each on 16 vCPUs (AMD EPYC 9755).", "force constants on the learned potential PET-MAD, from which DFT's optimiser starts, 12 runs (151 to 153 atoms): 43 to 152 s each on 8 vCPUs (AMD EPYC 9755).", "r²SCAN relaxations of forms, paths and saddles in the DFT code, 17 runs (151 to 153 atoms): 14 to 364 s each on one H100.", "r²SCAN single point, with a search for lower electronic states, in the DFT code, 17 runs (127 to 153 atoms): 42 to 66 s each on one H100.", "PBEsol stresses of the perfect crystal, for its lattice, in the DFT code (1 atoms): 38 s on 16 vCPUs (Intel Xeon).", "PBEsol single point, with a search for lower electronic states, in the DFT code, 13 runs (127 to 153 atoms): 16 to 37 s each on one H100.", "RPBE stresses of the perfect crystal, for its lattice, in the DFT code (1 atoms): 9 s on 16 vCPUs (Intel Xeon).", "RPBE single point, with a search for lower electronic states, in the DFT code, 13 runs (127 to 153 atoms): 16 to 37 s each on one H100.", "r²SCAN single point, with a search for lower electronic states, in the DFT code, 2 runs (128 to 152 atoms): 503 to 5,020 s each on 16 vCPUs (Intel Xeon).", "r²SCAN relaxations of forms, paths and saddles in the DFT code, 11 runs (127 to 129 atoms): 596 to 3,875 s each on 8 vCPUs (AMD EPYC 9755)."]}